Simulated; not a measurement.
{"formula": "Np2Br3Cl3", "space_group": "P-6", "property": "magnetic ground state among collinear orders", "method": {"name": "r²SCAN+rVV10", "program": "dft", "known_error": "On compounds of Ce, Yb and the actinides in our tests, it told rightly whether a magnet has a net moment or is an antiferromagnet in 29 of 41, and gave moments to 30 of 43 that have no magnetic order."}, "notes": ["The moments are spins alone, and a site's is that within a sphere whose radius is about 0.4 of its atom's shortest bond.", "A label such as Np1 counts that element's sites, in the structure's order.", "A partly filled 5f shell has several states in r²SCAN, and a calculation can end in one that is up to 0.1 eV per atom above the lowest, with another gap and another ranking of the magnetic orders.", "The moments on neptunium are the spins alone, without the orbital moment, which opposes the spin and is usually as large or larger. The real moments on neptunium, and their order, may be quite different, or they may vanish.", "r²SCAN puts the filled 5f levels of neptunium too high and the empty ones too low, so the real gap may be much wider than r²SCAN's, as it was by 1.5 to 2 eV in our tests of three dioxides."], "caution": "Some of these results are doubtful; see the notes after them.", "structure": {"cell": {"a": 7.624, "c": 4.335}, "sites": [["Np", "1a", 0, 0, 0], ["Np", "1d", "1/3", "2/3", 0.5], ["Br", "3j", 0.0288, 0.4173, 0], ["Cl", "3k", 0.2596, 0.2481, 0.5]], "relaxed_in": "r²SCAN+rVV10", "starting_structure": "a calculated one from the Open Quantum Materials Database"}, "values": {"magnetic_order": "antiferromagnetic", "kind_of_order_is_decided_in_this_method": false, "net_moment_μB_per_formula_unit": 0.0, "site_moments_μB": {"Np1": [3.76, -3.76], "Np2": [3.79, -3.79]}, "list_of_orders_from_another_structure_or_filling": [{"order": "spins opposed in none of the Np1–Np1 pairs at 4.33 Å, all of the Np2–Np2 pairs at 4.33 Å and half of the Np1–Np2 pairs at 4.90 Å", "energy_meV_per_magnetic_atom": -447}, {"order": "the ground state's order (spins opposed in all of the Np1–Np1 pairs at 4.33 Å, all of the Np2–Np2 pairs at 4.33 Å and half of the Np1–Np2 pairs at 4.90 Å)", "energy_meV_per_magnetic_atom": -447}, {"order": "spins opposed in all of the Np1–Np1 pairs at 4.33 Å, none of the Np2–Np2 pairs at 4.33 Å and half of the Np1–Np2 pairs at 4.90 Å", "energy_meV_per_magnetic_atom": -444}, {"order": "parallel spins", "energy_meV_per_magnetic_atom": 0}]}, "ground_state": {"method": "r²SCAN+rVV10", "program": "dft", "energy_above_hull_meV_per_atom": 0}, "notes_on_the_results": {"notes": ["By their coarse meshes of k-points, the list's energies can be several meV off.", "The runs in the list of orders had another structure, spin state or filling of the orbitals than the ground state, so their energies don't measure the coupling of its spins.", "Spins are opposed in all of the Np1–Np1 pairs at 4.33 Å and in all of the Np2–Np2 pairs at 4.33 Å. The spins form (001) layers 2.2 Å apart, two up and two down.", "This is the lowest state found from 11 collinear starts. The list's distances and energies, per Np, are from rougher runs with fewer k-points, on the structure to which parallel spins first relaxed. With the two compared states relaxed and with the full k-points, this state lies 232 meV per Np below parallel spins. The order that is lowest in the list ends 3.0 meV per Np above this one. The list leaves out further states, from −425 up. In the list, the state at 0 is a metal.", "Parallel spins gain 219 meV per Np on leaving the crystal's symmetry, under which the electrons share a degenerate level's orbitals equally. That comes from filling some of those orbitals rather than others, together with the distortion, and mostly from the filling if the atoms hardly move. The comparison of the orders allows for it.", "Spin–orbit coupling, which the search of orders leaves out, splits an f shell's levels by itself, so the real crystal may gain nothing by distorting.", "In its magnetic order, a distortion shifts atoms by up to 0.04 Å, which is averaged out in the structure that is given.", "Its bands and formation energy have no values with spin–orbit coupling, since the further runs for that didn't find the crystal's gap again, even without the coupling.", "The sizes of their spin moments in μB with the coupling, and in brackets without it, are: Np 3.65 (3.77).", "Its orders lie further apart than couplings of spins could put them, mostly by their fillings of the 5f orbitals, so the order is in doubt."]}}